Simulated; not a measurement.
{"formula": "MgZnSeS", "space_group": "P3m1", "property": "point defect", "of": {"defect": "S on Se's site"}, "method": {"name": "r²SCAN supercell at one k-point, searched from several starting structures in PBEsol, corrected for its size, and set against HSE06's band edges", "program": "VASP 6.6.1, with our DFT code for the band edges and the permittivity, and pydefect 0.10.1 for the correction"}, "notes": ["Charges from +2 to −2 were calculated, in a supercell of 48 atoms whose images lie 10.4 Å apart. There, at one mean-value k-point, away from Γ, VASP relaxed 15 defect structures with PBEsol, and then, with r²SCAN, the best at each charge that the defect held. A relaxation stops, often at its first step in the second functional, once it is predicted to gain under 4 meV more in the first or 8 meV in the second, and that gain is counted. One that runs out of steps may have up to 50 meV left. The size correction (after Kumagai and Oba) uses a static permittivity of 7.8 to 8.2 by axis.", "An electron that might trap itself beside it wasn't sought. Only the nearest neighbours are listed, so longer bonds may be left out.", "The remaining notes are on the crystal's structure and ground state.", "The gap in r²SCAN is typically 20 to 30% too narrow, by our tests."], "caution": "Some of these results are doubtful; see the notes after them.", "structure": {"cell": {"a": 3.995, "c": 6.586}, "sites": [["Mg", "1a", 0, 0, 0], ["Zn", "1b", "1/3", "2/3", 0.4793], ["Se", "1b", "1/3", "2/3", 0.8512], ["S", "1a", 0, 0, 0.3727]], "relaxed_in": "r²SCAN", "starting_structure": "a calculated one from the Open Quantum Materials Database"}, "values": {"stable_charges": null, "transition_levels": null, "formation_energy_with_fermi_level_at_valence_band_top_eV": null, "formation_energy_with_fermi_level_in_mid_gap_eV": null}, "ground_state": {"method": "r²SCAN", "program": "our DFT code", "energy_above_hull_meV_per_atom": 86, "magnetic_order": "none"}, "notes_on_the_results": {"notes": ["The band edges are HSE06's, by our DFT code, 2.9 eV apart. Aligned by the mean electrostatic potential, HSE06's valence-band top lies 0.37 eV below r²SCAN's, and its conduction-band bottom 0.18 eV above r²SCAN's, whose gap is 2.31 eV with the supercell's settings. Unless it is said below, a deep level stays put while those edges move, so its depth changes by that edge's shift.", "The defect's levels aren't settled, since at a charge of +2 the whole cell rearranged. Started from the same rearrangement, the perfect supercell gains nothing that matters in PBEsol, so the rearrangement is the defect's own, and reaches too far for this cell.", "The study goes on without counting those runs of the defect, so none of the numbers below is settled. That leaves no calculated state at a charge of +2, though one there may be stable. It may lie far lower, so any formation energy below may be far too high, and any charge beyond those that were calculated is a guess. As the Fermi level rises through the gap, the defect's charge goes from +1 to 0. (+1/0) lies 0.02 eV above the valence-band top and 2.84 eV below the conduction-band bottom: its hole traps itself on a single Se (one with 3 Mg and 1 Zn neighbours), though it is at the point of spreading. That comes from the closed shell's own orbital, counted from the band edge, which avoids the self-interaction that spreads such a carrier. This level moves with that edge, so HSE06's shift is no part of its depth. In our tests a carrier that spreads this far over its neighbours came out 0.2 to 0.3 eV too deep in a cell of the usual size. This study doesn't try the perfect crystal, which may trap a hole as deeply by itself.", "At a charge of 0, it has 1 Zn at 2.36 Å and 3 Mg at 2.41 Å, where Se had 1 Zn at 2.45 Å and 3 Mg at 2.51 Å. At a charge of +1 the defect has the trapped hole. 48% of its orbital is on one Se, with 27% in all on three more Se nearby. The first Se's bond to Zn, of 2.46 Å, lengthens by 0.08 Å, and its 3 bonds to Mg, of 2.51 Å, lengthen by between 0.09 and 0.27 Å. The Se moves 0.18 Å relative to those neighbours.", "Formation energy, not settled: −0.18 eV with the Fermi level in mid-gap (−0.20 eV at the valence-band top and −0.18 eV at the conduction-band bottom), under the conditions of growth that favour the defect most, with chemical potentials, counted from the elements at 0 K, of −0.26 eV for S and 0.00 eV for Se, in equilibrium with solid ZnSe from the Materials Project and solid ZnS from the Materials Project. Under the conditions that favour it least, it costs 0.15 eV more. Where the energy is below zero, the defect would form until it had moved the Fermi level. These energies put the crystal 86 meV per atom above its competing phases of other formulas, so it is taken as level with them, which narrows the chemical potentials' range or fixes them.", "At a charge of +2 at least one starting structure didn't settle, or rearranged the whole cell, and is left out.", "These further numbers aren't settled. A state at a charge of +2 isn't counted, since the whole cell rearranged. If it is counted, then by r²SCAN's own states, at +2 and 0, without the trapped one, the uncounted state at a charge of +2 misses being stable by 0.22 eV. The distortion that traps the hole costs 0.60 eV, so that its light would peak at 2.24 eV."], "on_the_method": {"known_error": "This sort of defect wasn't checked systematically, but donors' levels deeper than 0.1 eV were 0.4 eV from measured ones on average, and anion vacancies' 0.6 eV; formation energies were 0.5 eV off for Schottky and Frenkel pairs, nearly all in halides, and a like calculation of neutral oxygen vacancies was 0.8 eV off."}}, "run_times": {"this_property": ["Our DFT code, r²SCAN single point (4 atoms, 144 k-points): 6 s on 4 vCPUs (AMD EPYC).", "Our DFT code, HSE06 single point (4 atoms, 144 k-points): 11 s on 16 vCPUs (AMD EPYC).", "Our DFT code, r²SCAN single point with band energies (4 atoms, 243 k-points, bands at 4 k-points): 6 s on 4 vCPUs (AMD EPYC).", "Our DFT code, r²SCAN DFPT Γ-point phonons, permittivity and Born charges with their ground state (4 atoms, 196 k-points, further k-points of its own for the field's response): 20 s on 4 vCPUs (AMD EPYC).", "pydefect, finite-size charge corrections, 17 runs: 2 to 4 s each on 4 vCPUs (AMD EPYC), summing to 47 s.", "Its runs, timed or not, include those on the perfect crystal, and any on an element, but not those behind its hull of competing phases."]}}